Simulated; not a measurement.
{"formula": "Mg12ZnGa3", "space_group": "P4/mmm", "property": "optical response and colour of a metal", "method": {"name": "r²SCAN", "program": "dft", "known_error": "In our tests on 21 metals, its reflectance near 633 nm missed the measured one by 4 percentage points in the median, but by 19 to 28 in copper, TiN and AuAl₂, and in an earlier test by 38 in VN."}, "notes": ["The spectrum is that of independent particles, without local fields or spin–orbit coupling. The free electrons' damping isn't calculated, but taken as 0.1 eV. The transitions between bands are smeared by 0.1 eV, and their lifetimes, which would smooth peaks and dips, are left out.", "A reflectance is a flat surface's at normal incidence, and the colour is that of its mirror reflection in daylight. They and ε are means over polarisations. The film is free-standing and has that mean ε, and the sunlight is AM1.5G. The sphere is far smaller than the wavelength, and a value for a range is a mean over photon energy. The dip is the lowest clear local minimum from 390 to 750 nm, and its place is only rough.", "The lowest plasmon is taken as the first energy at which ε₁ rises through zero with an ε₂ under 2, or under 5 if that zero is sharp. The strongest peak of energy loss can lie far higher. Over 8 eV ε₁ often grazes zero, so the plasmon can be many eV wide, and another zero could have counted. Its energy hasn't been tested against measurement."], "structure": {"cell": {"a": 4.307, "c": 17.227}, "sites": [["Mg", "1a", 0, 0, 0], ["Mg", "1b", 0, 0, 0.5], ["Mg", "2g", 0, 0, 0.2498], ["Mg", "4i", 0, 0.5, 0.1247], ["Mg", "4i", 0, 0.5, 0.3749], ["Zn", "1c", 0.5, 0.5, 0], ["Ga", "1d", 0.5, 0.5, 0.5], ["Ga", "2h", 0.5, 0.5, 0.2497]], "relaxed_in": "r²SCAN", "starting_structure": "a calculated one from the Alexandria database"}, "values": {"unscreened_plasma_energy_of_free_electrons_eV": 7.06, "least_unscreened_plasma_energy_over_polarisations_eV": 6.63, "polarisation_of_plasmon_and_onset": "none, as they are those of the mean ε", "lowest_plasmon_eV": 12.06, "interband_onset_eV": null, "reflectance_percent": {"450 nm": 81, "550 nm": 81, "633 nm": 84, "650 nm": 84}, "permittivity_at_633_nm": {"ε1": -29, "ε2": 17}, "dip_in_reflectance": {"wavelength_nm": 500, "reflectance_percent": 79}, "interband_ε2": {"0.5 eV": 98, "0.75 eV": 46, "1 eV": 40, "1.25 eV": 48, "1.5 eV": 38, "2 eV": 15, "3 eV": 7.1, "5 eV": 1.2}, "plasmonic_quality_−ε1/ε2_at_633_nm": 1.7, "colour_CIELAB": {"L*": 92, "a*": 2, "b*": 1, "C*": 2}, "sunlight_absorbed_by_an_opaque_piece_percent": 17, "daylight_through_a_10_nm_film_percent": 19, "width_of_hyperbolic_range_eV": 0.0, "absorption_of_a_small_sphere_in_water_um2_per_um3": {"400 to 700 nm": 7.6, "700 to 1350 nm": 1.8}, "mean_interband_ε2_from_800_to_2500_nm": 49}, "ground_state": {"method": "r²SCAN", "program": "dft", "energy_above_hull_meV_per_atom": 46, "magnetic_order": "none"}, "notes_on_the_results": {"notes": ["The free electrons' plasma energy is 7.06 eV (7.3 across c and 6.6 along c). With the transitions between bands, the lowest plasmon lies at 12.06 eV, where the mean ε₁ rises through zero and ε₂, with the free electrons' part, is 0.10.", "The mean ε₂ of the transitions between bands is already over 1 at 0.3 eV, the lowest energy that is looked at, so no onset is given. A clear window, in which it stays under 1 just above the plasmon, is looked for only where the plasmon lies under 5 eV.", "The absorption of a small sphere of it in water has no strong, clear peak between 0.5 and 5 eV, but rises to 128 μm² per μm³ by 5 eV. The sphere's plasmon needs ε₁ near −3.5 and a small ε₂."]}, "run_times": {"this_property": ["r²SCAN single point with independent-particle optics (16 atoms, 196 k-points, 98-point k-mesh for the optics, 182 bands, k·p interpolation between the k-points): 2.7 min on 4 vCPUs (AMD EPYC)."]}}